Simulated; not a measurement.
{"formula": "Sc2MgZn3", "space_group": "P4/mmm", "property": "plasma frequency and Fermi velocity", "method": {"name": "r²SCAN", "program": "The DFT code and BoltzTraP2 26.3.1", "known_error": "In our tests on 28 metals, its plasma frequencies missed the measured ones by 13% in the median and were mostly too high, most of all in the magnets Fe and FeSn, at 1.7 and 2.6 times the measured."}, "notes": ["BoltzTraP2 interpolated the bands from 192 irreducible k-points. The sums over the Fermi surface are at 300 K, without spin–orbit coupling. The plasma frequency is Drude's, unscreened. All electrons are taken to have one mean free path λ, which isn't calculated. Correlations that make electrons heavier are left out."], "caution": "The crystal's structure or ground state is in some doubt; see the notes after the results.", "values": {"plasma_frequency_eV": 4.36, "rms_fermi_velocity_1e5_m_per_s": 5.06, "resistivity_times_mean_free_path_1e-16_ohm_m2": 14.6, "lowest_plasma_frequency_eV": 4.33, "highest_plasma_frequency_eV": 4.4, "resistivity_times_mean_free_path_along_best_axis_1e-16_ohm_m2": 14.3, "resistivity_times_mean_free_path_along_worst_axis_1e-16_ohm_m2": 15.4}, "structure": {"cell": {"a": 3.302, "c": 9.951}, "sites": [["Sc", "2g", 0, 0, 0.3329], ["Mg", "1a", 0, 0, 0], ["Zn", "1d", 0.5, 0.5, 0.5], ["Zn", "2h", 0.5, 0.5, 0.1664]], "relaxed_in": "r²SCAN", "starting_structure": "a calculated one from the Alexandria database"}, "ground_state": {"method": "r²SCAN", "program": "dft", "energy_above_hull_meV_per_atom": 50, "magnetic_order": "none"}, "notes_on_the_results": {"notes": ["The plasma frequency is 4.33 eV in the ab plane and 4.40 along c, with a root mean square of 4.36. On their own k-mesh, these sums have 0.51 states per eV and atom at the Fermi level.", "The resistivity times λ is 14.3 × 10⁻¹⁶ Ω m² in the ab plane and 15.4 along c, with a harmonic mean of 14.6.", "The remaining notes are on the crystal's structure and ground state.", "Another structure of this formula, one from Alexandria in space group P-3m1, lies 44 meV per atom below the crystal."]}, "run_times": {"this_property": ["r²SCAN single point with band energies, 3 runs (6 atoms, 392 k-points): from 12 s (bands at 84 k-points) to 24 s (bands at 320 k-points) on 4 vCPUs (Intel Xeon), summing to 54 s.", "BoltzTraP2, band interpolation and Boltzmann transport, 2 runs (6 atoms, 5 bands): 6 s (84 irreducible k-points) and 6 s (192 irreducible k-points) on 4 vCPUs (AMD EPYC).", "Together these used 4.4 vCPU-minutes."]}}